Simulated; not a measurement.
{"what": "Modifying a surface, as before an etch: added F, on bare Ru(0001)", "coverage": "9 F atoms in the cell, which is 11.9 per nm², or 3/4 for each (1×1) cell of the unreconstructed face", "series": "The coverage changes, through 1, 3, 4, 6, 9, 12 and 18 in the cell.", "method": "Plane-wave PAW DFT in our DFT code, with a smooth cutoff centred on 570 eV, a shifted 4×4 mesh, a dipole correction, and Gaussian smearing of 0.2 eV, extrapolated to zero. Slabs and gases were relaxed in r²SCAN+rVV10. RPBE and rev-vdW-DF2 are single points on the r²SCAN+rVV10 structures and lattice, and of those only rev-vdW-DF2 has dispersion. The cell keeps the untreated lattice, so a modified layer can be strained. Energies have no zero-point, thermal or spin–orbit terms, and none is a barrier. Each slab's energy had a search for lower electronic states, spin-polarised ones included. Each gas is the lowest of a few shapes, in each functional's own lowest spin, which needn't be the measured ground state.", "starting_surface": "Ru₆₀, over 75.6 Å². The slab was cut from the bulk crystal, with 5 atomic layers. The lowest 2 are held at the bulk's places.", "search": "Basin hopping with short anneals, on the learned potentials PET-MAD-XS and PET-MAD-S (1.6), which have no spin, tried 10,745 structures, with the added atoms on the surface, in its bonds and beneath it. The lowest structures at a lower coverage (repeated at other sites) and with other added elements were also tried here, first on a learned potential. The surface's own atoms could move, but none was added or lost. A structure didn't count if a molecule had come off, if two like added atoms had bonded, if one lay among the held atoms, or if it stood over 6 Å above the starting top. DFT calculated 17 of them and relaxed 3, with PET-MAD-S choosing the optimiser's steps. DFT ranked them without spin, apart from the few that had a search for lower states, and then tried 1 of the others again with spin. The lowest in this cell needn't be the real surface's form, nor one that it can reach.", "known_errors": "This kind's check against measurements passed for structures, and missed for energies and levels. In r²SCAN+rVV10, 25 bond lengths of adatoms on metals, Si and Ge were off by a mean 1.3% (0.03 Å), and the commonest site was right in all 30 layers, though for I on Ni(100) the lowest structure was a rebuilt one, and not the measured overlayer. It overbound H, O, Cl and I on metals by a mean 12% of the bond to the free atom (0.41 eV in 14 cases, against a mark of 8%), and by 28% in the four with a halogen. On those 14, rev-vdW-DF2 erred by 12% and RPBE by 5%. They take the lowest calculated coverage, which can be below the measured one. In r²SCAN+rVV10, eight changes of a work function, ionisation energy or electron affinity were off by a mean 38% (0.51 eV, against a mark of 25%), and 11 of 12 measured signs were right. The largest error was 87% (2.6 eV), for O on diamond, where the search found a rebuilt layer that the real surface needn't have. Against nine measured enthalpies of reactions among main-group gases, the bare electronic energies were off by a mean 2% (0.16 eV) in r²SCAN+rVV10, 8% in RPBE, 5% in rev-vdW-DF2 and 2% in HSE06. Against four of tungsten's fluorides, which also lack spin–orbit coupling, r²SCAN+rVV10 overbound by a mean 7% (0.9 eV). Removal energies haven't been checked against measurements, and aren't etch rates. They can jump by several eV between coverages, with how well the hole heals. Of about 1,600 whose remaining atoms another calculation also reached, a fifth were over 10% lower with the rest in its lowest known form. RPBE's removal energies can be far below the others'. In one test each on Si, TiN and HfO₂, relaxing the slabs in RPBE at its own volume raised them by 1, 5 and 19% (up to 0.65 eV), which closed under a fifth of that difference. A second search, twice as hard and from another seed, ended over 0.05 eV a cell above or below the first in 3 of 78 plain overlayers, and in 33 of 76 rebuilt layers. Those 33 differed by a median 3% of the mean reaction energy (0.04 eV), and four by over 10%. On the same structures and one k-point, VASP differed from our DFT code by a mean 0.7% in both 173 reaction energies (0.01 eV) and 100 removal energies (0.03 eV). We relaxed two coverages of N on this face again in r²SCAN+rVV10, on a slab with two more free layers. That raised their mean energies from N₂ by 7 and 18% (0.10 and 0.03 eV), and moved their changes of the work function by under 10%.", "lowest_structure_in_r²SCAN+rVV10": "The added atoms lie on the surface, and break none of its back bonds.", "reaction_energies_eV (negative is downhill)": [{"reaction": "1/2 F₂(g) → F(surface)", "mean_from_the_starting_surface": {"r²SCAN+rVV10": -3.17, "RPBE": -2.54, "rev-vdW-DF2": -2.92}, "methods_on_its_sign": "they agree", "mean_from_6_to_9_in_the_cell": {"r²SCAN+rVV10": -2.96, "RPBE": -2.26, "rev-vdW-DF2": -2.7}}, {"reaction": "F(g) → F(surface)", "mean_from_the_starting_surface": {"r²SCAN+rVV10": -4.03, "RPBE": -3.52, "rev-vdW-DF2": -4.1}, "methods_on_its_sign": "they agree"}, {"reaction": "HF(g) → F(surface) + 1/2 H₂(g)", "mean_from_the_starting_surface": {"r²SCAN+rVV10": -0.35, "RPBE": 0.16, "rev-vdW-DF2": -0.21}, "methods_on_its_sign": "they disagree, though the two with dispersion agree"}], "taking_off_an_atom": {"about": "The energy to take one atom of the surface into the gas, alone or with ligands from within 5 Å. PET-MAD-S ranked up to 12 unlike atoms that have enough within that reach, mostly with only their own and the nearest others, and DFT relaxed what the easiest of those left behind. That had no further search, so each value is an upper bound on its reaction's energy in this cell. A lone atom was taken from a modified site. Bonds and moves are net changes, since a like atom can drop into the hole. Only these products were tried.", "from_this_surface": [{"leaves_as": "RuF(g)", "its_unpaired_electrons_in_r²SCAN+rVV10": 3, "energy_eV": {"r²SCAN+rVV10": 6.88, "RPBE": 5.47, "rev-vdW-DF2": 7.09}, "methods_on_the_sign": "they agree", "bonds_cut": {"Ru–Ru": 9}, "net_bonds_gained_by_the_rest": {"Ru–F": -3}, "its_ligands": "It had 1 of its 1 ligand already.", "atoms_tried": 2, "largest_move_of_the_rest_Å": 1.55}, {"leaves_as": "RuF₄(g)", "its_unpaired_electrons_in_r²SCAN+rVV10": 4, "energy_eV": {"r²SCAN+rVV10": 5.3, "RPBE": 2.8, "rev-vdW-DF2": 5.11}, "methods_on_the_sign": "they agree", "bonds_cut": {"Ru–Ru": 9, "Ru–F": 10}, "net_bonds_gained_by_the_rest": {"Ru–F": 2}, "its_ligands": "It had 2 of its 4 ligands, and took 2 from other atoms.", "atoms_tried": 2, "largest_move_of_the_rest_Å": 1.52, "with_the_rest_in_its_lowest_known_form": {"about": "Another calculation reached a lower structure of the remaining atoms, by taking RuF off the surface with added F (6 in the cell). Getting there from this one may take several hops, which weren't calculated.", "energy_eV": {"r²SCAN+rVV10": 4.96, "RPBE": 2.64, "rev-vdW-DF2": 4.86}}}, {"leaves_as": "RuF₅(g)", "its_unpaired_electrons_in_r²SCAN+rVV10": 3, "energy_eV": {"r²SCAN+rVV10": 6.59, "RPBE": 3.72, "rev-vdW-DF2": 6.1}, "methods_on_the_sign": "they agree", "bonds_cut": {"Ru–Ru": 9, "Ru–F": 11}, "net_bonds_gained_by_the_rest": {"Ru–F": 1}, "its_ligands": "It had 2 of its 5 ligands, and took 3 from other atoms.", "atoms_tried": 2, "largest_move_of_the_rest_Å": 1.54, "with_the_rest_in_its_lowest_known_form": {"about": "Another calculation reached a lower structure of the remaining atoms, by taking Ru off the surface with added F (4 in the cell), in another structure of that surface. Getting there from this one may take several hops, which weren't calculated.", "energy_eV": {"r²SCAN+rVV10": 5.86, "RPBE": 3.16, "rev-vdW-DF2": 5.47}}}], "from_the_starting_surface": [{"leaves_as": "Ru(g)", "its_unpaired_electrons_in_r²SCAN+rVV10": 4, "energy_eV": {"r²SCAN+rVV10": 8.33, "RPBE": 7.4, "rev-vdW-DF2": 8.71}, "methods_on_the_sign": "they agree", "bonds_cut": {"Ru–Ru": 9}, "atoms_tried": 1, "largest_move_of_the_rest_Å": 0.05}]}, "the_modified_layer": {"about": "All in r²SCAN+rVV10, as means over each group. For the surface's own atoms, two numbers are the values before and after the modification. Bonds are judged by distance. A back bond joins two of the starting surface's atoms, other than H and terminal groups, and counts as broken once it's 25% longer or another atom has gone into it. ICOHP (more negative for a stronger covalent bond, and not a bond energy) and the bond order ICOBI come from our DFT code's own, still provisional projection, and compare only between bonds of the same elements. Bader's charges are left out where their basins are in doubt. Löwdin's depend on the projection, and show only trends.", "added_atoms": [{"atoms": "3 F, bonded to 1 Ru", "height_over_those_Å": 1.89, "Bader_charge_e": -0.56, "Löwdin_charge_e": -0.46, "F–Ru": {"length_Å": 1.893, "ICOHP_eV": -4.12, "ICOBI": 0.47}}, {"atoms": "3 F, bonded to 3 Ru, in an fcc hollow", "height_over_those_Å": 1.57, "Bader_charge_e": -0.61, "Löwdin_charge_e": -0.49, "F–Ru": {"length_Å": 2.199, "ICOHP_eV": -1.51, "ICOBI": 0.17}}, {"atoms": "3 F, bonded to 3 Ru, in an hcp hollow", "height_over_those_Å": 1.52, "Bader_charge_e": -0.61, "Löwdin_charge_e": -0.47, "F–Ru": {"length_Å": 2.188, "ICOHP_eV": -1.58, "ICOBI": 0.18}}], "lowest_and_highest_added_atom_over_the_starting_top_Å": [1.52, 1.87], "mean_distance_to_the_nearest_like_added_atom_Å": {"F": 3.12}, "the_surface's_atoms": [{"atoms": "3 Ru, bonded to 1 F of the added atoms", "rise_Å": -0.02, "Bader_charge_e": [-0.06, 0.4], "change_of_Löwdin_charge_e": 0.35, "back_bonds_an_atom": {"before": 9.0, "kept": 9.0}, "kept_back_bonds": {"to": "Ru", "length_Å": [2.656, 2.651], "ICOHP_eV": [-1.57, -1.5], "ICOBI": [0.358, 0.33]}}, {"atoms": "9 Ru, bonded to 2 F of the added atoms", "rise_Å": 0.01, "Bader_charge_e": [-0.06, 0.42], "change_of_Löwdin_charge_e": 0.37, "back_bonds_an_atom": {"before": 9.0, "kept": 9.0}, "kept_back_bonds": {"to": "Ru", "length_Å": [2.656, 2.654], "ICOHP_eV": [-1.57, -1.42], "ICOBI": [0.358, 0.328]}}], "broken_back_bonds_in_the_cell": 0}, "levels_eV": {"work_function_before_and_after": {"r²SCAN+rVV10": [5.08, 7.43], "RPBE": [4.8, 6.99], "rev-vdW-DF2": [5.23, 7.36]}, "its_change": {"r²SCAN+rVV10": 2.35, "RPBE": 2.19, "rev-vdW-DF2": 2.13}}, "other_structures": {"others_that_r²SCAN+rVV10_relaxed_to_within_0.01_to_0.2_eV_a_cell": 0, "some_with_other_sites_or_bonds (which needn't be the next lowest)": [{"r²SCAN+rVV10_energy_above_this_one_eV_a_cell": 0.76, "added_atoms": "9 F bonded to 3 Ru, in an fcc hollow. Broken bonds of the surface's own: 0."}, {"r²SCAN+rVV10_energy_above_this_one_eV_a_cell": 1.39, "added_atoms": "6 F bonded to 2 Ru; 2 F bonded to 1 Ru; 1 F bonded to 3 Ru. Broken bonds of the surface's own: 7. New ones: 1."}]}, "structure": {"about": "Relaxed in r²SCAN+rVV10, in Cartesian Å, and without its 36 deepest atoms.", "cell": [[9.343, 0.0, 0.0], [-4.671, 8.091, 0.0], [0.0, 0.0, 28.0]], "added": ["F -1.56 5.39 12.32", "F 7.79 0.00 12.32", "F 3.11 2.70 12.32", "F 0.00 8.09 12.02", "F 4.67 5.39 12.02", "F 0.00 2.70 12.02", "F 1.56 5.40 11.97", "F 1.56 0.00 11.97", "F 6.23 2.70 11.97"], "others": ["Ru 0.77 1.37 10.45", "Ru 0.77 6.76 10.45", "Ru 5.44 4.06 10.45", "Ru 0.77 4.03 10.45", "Ru 5.44 1.33 10.45", "Ru 5.44 6.73 10.45", "Ru 3.13 0.00 10.45", "Ru 3.13 5.39 10.45", "Ru -1.54 2.70 10.45", "Ru -1.56 5.39 10.43", "Ru 3.11 2.70 10.43", "Ru 7.79 0.00 10.43", "Ru 1.56 0.00 8.42", "Ru 1.56 5.39 8.42", "Ru 6.23 2.70 8.42", "Ru -0.77 4.04 8.40", "Ru 3.90 1.34 8.40", "Ru 3.90 6.73 8.40", "Ru 1.55 2.70 8.40", "Ru 6.22 0.00 8.40", "Ru 6.22 5.39 8.40", "Ru -0.77 6.75 8.40", "Ru 3.90 4.06 8.40", "Ru -0.77 1.36 8.40"]}, "run_times": ["r²SCAN+rVV10 relaxation of the starting surface in our DFT code, with other functionals' single points (60 atoms): 1,466 s on 16 vCPUs (AMD EPYC).", "r²SCAN+rVV10 relaxations of a gas in our DFT code, with other functionals' single points, 8 runs (1 to 6 atoms): 29 to 2,480 s each on 8 vCPUs (AMD EPYC, Intel Xeon).", "relaxations with the treatment undone, on the learned potential PET-MAD-S (1.6): 15 s on 32 vCPUs (Intel Xeon).", "r²SCAN+rVV10 relaxations of the surfaces that products leave behind, in our DFT code, with other functionals' single points, 2 runs (59 to 64 atoms): 719 to 5,125 s each on 32 vCPUs (AMD EPYC, Intel Xeon).", "basin hopping on the learned potentials PET-MAD-XS and PET-MAD-S (1.6), 2 runs (69 atoms): 1,420 to 1,441 s each on 16 vCPUs (AMD EPYC).", "r²SCAN+rVV10 relaxations of a coverage's candidates in our DFT code, with other functionals' single points, 3 runs (69 atoms): 1,755 to 6,948 s each on 32 vCPUs (Intel Xeon, Intel Xeon 6975P-C).", "relaxations with a learned potential, and not DFT, 3 runs (69 atoms): 1 to 3 s each on one shared H100.", "a look for atoms to remove, on the learned potential PET-MAD-S (1.6): 31 s on 32 vCPUs (AMD EPYC 9755)."]}